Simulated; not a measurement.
{"material": "amorphous B₃₀Si₂₆Mg₂₄P₂₀ oxide", "family": "silicate glasses and oxynitrides", "design": {"base": "Si", "second": "B", "second_percent": 30, "third": "P", "third_percent": 20, "fourth": "Mg", "fourth_percent": 24, "nitrogen": 0}, "nominal_atomic_percent": {"B": 11.07, "Mg": 8.86, "O": 63.1, "P": 7.38, "Si": 9.59}, "method": "One cell of this glass, which learned potentials quenched from the melt and DFT then relaxed. One cell's values scatter about the glass's. Springs kept the hot anions from pairing. So fast a quench leaves more disorder than a real glass has, and the composition may really crystallise or unmix. VASP then calculated the cells in r²SCAN+rVV10 at one k-point, without spin. A cell counts as relaxed if no force is over 0.15 eV/Å. A learned potential proposes how the ions follow a strain or a field, and directions in which it slides are pinned. That can leave one cell's modulus a fifth too high. The moduli are Voigt's averages, an upper bound. Neighbours are counted within 1.32 times the cation's usual distance to its three nearest anions, and their means are over the cations. The mean bond length averages each kind of bond's median. The formation energy is from the elements' crystals and molecules, whose runs had their own cutoff and k-meshes, with no correction. The electrons' responses are plain r²SCAN's. The spectrum is of independent electrons on a finer mesh, with the empty bands raised by HSE06's shift. Tauc's line is fitted where α is 30,000 to 200,000 per cm, and no gap is given where it ends well below the cells' lowest transitions. The index is at 633 nm, from ε∞ in a finite field, with that spectrum's dispersion.", "check_against_measurements": {"summary": "Against measurements on dense films and bulk glasses of oxides and oxynitrides, this method's mean error, and its root-mean-square error in a change, were: density 1% low and 5% (45 cases); Young's modulus 18% low and 21% (29 cases); index 1% high and 3% (34 cases); dielectric constant κ 3% low and 37% (76 cases); Tauc gap 13% low and 23% (31 cases, and 1 with no value). Over amorphous materials of all sorts, they were 1% high and 2% for 50 bond lengths, and 1% high and 13% for 53 coordination numbers. No formation energy or thermal conductivity was compared.", "properties": {"density": {"bar": "met", "least_change_taken_as_resolved": "12%"}, "Young's modulus": {"bar": "missed, with an error in a change of 21% (23% among films), against a bar of 11% and 64% for predicting no change", "least_change_taken_as_resolved": "26%"}, "refractive index": {"bar": "missed, with an error in a change of 4.1% among films, against a bar of 3.5% and 19% for predicting no change", "least_change_taken_as_resolved": "7%"}, "dielectric constant κ": {"bar": "missed, with an error in a change of 37% (45% among films), against a bar of 15% and 90% for predicting no change", "least_change_taken_as_resolved": "57%"}, "Tauc gap": {"bar": "missed, with an error in a change of 23%, against a bar of 9% and 39% for predicting no change", "least_change_taken_as_resolved": "26%"}, "mean bond length": {"bar": "missed, with an error in a change of 2.7% among films, against a bar of 2% and 22% for predicting no change", "least_change_taken_as_resolved": "4%"}, "mean coordination number": {"bar": "missed, with an error in a change of 13% (15% among films), against a bar of 10% and 69% for predicting no change", "least_change_taken_as_resolved": "17%"}}}, "atoms_in_the_cell": {"B": 11, "Mg": 9, "O": 63, "P": 7, "Si": 10}, "density_g_per_cm3": 2.257, "youngs_modulus_gpa": 50.393, "mean_coordination": 3.811, "mean_bond_length_angstrom": 1.652, "formation_energy_ev_per_atom": -2.728, "static_dielectric_constant": 4.373, "refractive_index": 1.489, "tauc_gap_ev": 7.168, "bulk_modulus_gpa": 32.826, "shear_modulus_gpa": 20.252, "electronic_dielectric_constant": 2.192, "hse06_gap_between_levels_at_gamma_ev": 5.843, "failures": [], "structure_from_the_learned_potential": {"cubic_cell_side_angstrom": 11.088, "positions_angstrom": {"B": [[3.154, 1.074, 0.289], [3.256, 5.564, 9.817], [7.811, 3.574, 7.657], [4.615, 2.732, 2.828], [7.801, 3.211, 0.754], [0.65, 3.773, 7.105], [7.555, 5.806, 8.597], [0.803, 5.512, 8.953], [10.733, 1.009, 9.269], [5.964, 8.838, 10.499], [4.253, 0.375, 3.167]], "Mg": [[5.117, 3.11, 10.249], [9.324, 6.474, 4.635], [7.901, 0.845, 5.236], [4.154, 7.742, 4.679], [0.222, 7.634, 7.081], [2.543, 3.833, 0.621], [0.223, 10.391, 5.956], [6.681, 6.519, 3.111], [4.633, 10.846, 8.722]], "O": [[5.281, 3.265, 3.893], [0.381, 7.54, 0.626], [4.632, 1.463, 2.381], [9.853, 3.706, 2.918], [8.263, 4.804, 8.002], [0.238, 4.711, 8.007], [1.941, 6.688, 7.328], [7.559, 10.284, 4.263], [9.663, 0.151, 9.268], [9.88, 8.769, 9.99], [5.202, 8.84, 0.573], [9.103, 6.571, 0.019], [9.394, 7.261, 6.464], [10.649, 1.54, 1.665], [8.173, 2.607, 4.449], [8.581, 2.52, 7.371], [10.818, 3.275, 6.213], [10.985, 1.752, 8.166], [7.282, 6.973, 8.015], [0.252, 10.162, 0.934], [2.402, 7.091, 4.07], [3.879, 5.045, 7.333], [5.191, 1.686, 8.683], [9.15, 3.322, 0.436], [5.719, 9.49, 9.406], [8.181, 7.831, 3.78], [0.62, 8.502, 5.343], [0.824, 8.698, 2.948], [11.076, 6.527, 3.964], [6.429, 3.462, 7.571], [8.429, 9.345, 7.887], [4.39, 2.646, 6.504], [7.154, 5.632, 9.923], [2.592, 8.864, 0.926], [5.848, 8.406, 3.764], [9.804, 0.678, 5.985], [6.402, 1.133, 6.486], [11.042, 9.499, 7.734], [4.923, 5.976, 3.764], [0.499, 1.108, 10.314], [3.737, 3.766, 2.356], [7.483, 3.366, 2.155], [3.881, 10.965, 6.971], [6.948, 6.177, 1.248], [4.321, 7.408, 6.683], [3.733, 6.669, 9.081], [11.08, 6.615, 9.251], [6.827, 2.977, 11.006], [7.166, 8.056, 10.627], [4.036, 0.595, 4.493], [3.831, 10.995, 10.958], [7.04, 8.465, 5.913], [3.314, 9.398, 5.082], [3.11, 4.349, 4.914], [1.905, 5.204, 9.711], [2.113, 0.898, 1.194], [8.046, 5.092, 3.915], [1.934, 3.342, 7.051], [3.468, 2.267, 10.912], [4.005, 4.81, 10.605], [0.685, 3.86, 1.01], [4.099, 10.292, 2.496], [1.818, 0.27, 5.607]], "P": [[7.538, 6.635, 11.063], [3.227, 10.785, 5.609], [1.008, 7.634, 4.117], [7.169, 8.84, 4.381], [5.629, 2.119, 7.278], [8.365, 3.663, 3.409], [3.443, 6.571, 7.523]], "Si": [[8.094, 8.002, 7.059], [9.776, 9.733, 8.694], [3.297, 3.834, 6.421], [4.245, 4.567, 3.784], [10.035, 2.002, 6.854], [3.941, 9.75, 0.98], [10.437, 3.17, 1.45], [10.412, 7.374, 10.528], [0.558, 0.649, 0.785], [1.041, 8.822, 1.363]]}}, "structure_relaxed_by_dft": {"cubic_cell_side_angstrom": 11.069, "positions_angstrom": {"B": [[3.148, 1.076, 0.292], [3.261, 5.568, 9.804], [7.818, 3.561, 7.634], [4.616, 2.728, 2.819], [7.784, 3.198, 0.758], [0.654, 3.761, 7.088], [7.544, 5.79, 8.568], [0.804, 5.512, 8.934], [10.713, 1.018, 9.262], [5.947, 8.806, 10.47], [4.245, 0.37, 3.165]], "Mg": [[5.104, 3.103, 10.235], [9.302, 6.464, 4.62], [7.889, 0.839, 5.227], [4.152, 7.735, 4.665], [0.222, 7.618, 7.081], [2.54, 3.843, 0.622], [0.228, 10.365, 5.943], [6.665, 6.513, 3.098], [4.612, 10.838, 8.73]], "O": [[5.276, 3.269, 3.887], [0.365, 7.529, 0.624], [4.63, 1.459, 2.378], [9.824, 3.73, 2.92], [8.261, 4.795, 7.973], [0.245, 4.705, 7.987], [1.946, 6.675, 7.317], [7.546, 10.276, 4.235], [9.641, 0.16, 9.26], [9.838, 8.752, 9.971], [5.193, 8.807, 0.574], [9.078, 6.543, 0.014], [9.378, 7.255, 6.452], [10.636, 1.551, 1.703], [8.165, 2.602, 4.447], [8.584, 2.5, 7.362], [10.806, 3.268, 6.186], [10.981, 1.739, 8.144], [7.26, 6.96, 7.989], [0.242, 10.152, 0.946], [2.404, 7.073, 4.072], [3.873, 5.025, 7.329], [5.188, 1.688, 8.673], [9.136, 3.307, 0.446], [5.693, 9.454, 9.375], [8.167, 7.822, 3.759], [0.624, 8.478, 5.341], [0.836, 8.673, 2.949], [11.058, 6.513, 3.958], [6.433, 3.448, 7.547], [8.404, 9.343, 7.864], [4.398, 2.637, 6.494], [7.139, 5.607, 9.895], [2.579, 8.847, 0.91], [5.836, 8.4, 3.743], [9.794, 0.664, 5.956], [6.4, 1.121, 6.483], [11.022, 9.487, 7.727], [4.912, 5.975, 3.754], [0.482, 1.13, 10.319], [3.726, 3.766, 2.344], [7.464, 3.361, 2.164], [3.871, 10.969, 6.967], [6.935, 6.139, 1.242], [4.326, 7.368, 6.648], [3.739, 6.668, 9.052], [11.054, 6.614, 9.224], [6.805, 2.971, 10.994], [7.147, 8.015, 10.603], [4.033, 0.593, 4.494], [3.827, 10.976, 10.938], [7.027, 8.457, 5.881], [3.312, 9.385, 5.096], [3.101, 4.335, 4.908], [1.904, 5.217, 9.7], [2.112, 0.893, 1.203], [8.008, 5.085, 3.924], [1.937, 3.317, 7.045], [3.455, 2.273, 10.892], [4.012, 4.812, 10.593], [0.685, 3.872, 1.012], [4.086, 10.269, 2.492], [1.815, 0.277, 5.596]], "P": [[7.516, 6.6, 11.038], [3.223, 10.775, 5.608], [1.011, 7.614, 4.117], [7.158, 8.835, 4.353], [5.63, 2.109, 7.268], [8.341, 3.663, 3.414], [3.448, 6.55, 7.502]], "Si": [[8.069, 7.997, 7.04], [9.747, 9.727, 8.681], [3.297, 3.812, 6.412], [4.227, 4.567, 3.772], [10.033, 1.989, 6.828], [3.936, 9.723, 0.977], [10.422, 3.178, 1.464], [10.377, 7.361, 10.506], [0.552, 0.66, 0.807], [1.03, 8.807, 1.362]]}}, "run_times": ["melt and quench on the learned potential PET-MAD-S 1.6 (with VASP's single points, to correct its pressure), 6 runs (96 to 100 atoms): 7,151 to 9,500 s each on 4 vCPUs (AMD EPYC).", "r²SCAN+rVV10 relaxation in VASP, 6 runs (96 to 100 atoms): 223 to 1,225 s each on 16 vCPUs (AMD EPYC).", "r²SCAN response to a field in VASP, 4 runs (96 to 100 atoms): 1,282 to 2,221 s each on 16 vCPUs (AMD EPYC).", "r²SCAN response to a field in VASP (again, by damped steps, as the Born charges had missed their sum rule), 2 runs (100 atoms): 1,286 to 2,002 s each on 16 vCPUs (AMD EPYC).", "r²SCAN+rVV10 force constants in VASP, 4 runs (96 to 100 atoms): 493 to 678 s each on 16 vCPUs (AMD EPYC).", "r²SCAN+rVV10 elastic constants in VASP, 6 runs (96 to 100 atoms): 718 to 1,944 s each on 16 vCPUs (AMD EPYC).", "HSE06 levels in VASP, 4 runs (96 to 100 atoms): 91 to 187 s each on 16 vCPUs (AMD EPYC, Intel Xeon).", "r²SCAN optical spectrum in VASP, 4 runs (96 to 100 atoms): 372 to 898 s each on 16 vCPUs (AMD EPYC, Intel Xeon)."]}